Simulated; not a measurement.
{"material": "amorphous Y₀.₇La₀.₃O₀.₉₁N₀.₃₉ on GaN", "family": "amorphous insulators on GaN and silicon carbide", "design": {"channel": "GaN", "host": "Y", "guest": "La", "share": 0.3, "nitrogen": 0.3}, "what": "one cell of amorphous Y₀.₇La₀.₃O₀.₉₁N₀.₃₉", "formula": "La13Y30N17O39", "method": "Quenched from the melt with the learned potential PET-MAD, which also gave the vibrations, and relaxed with its cell in r²SCAN (our DFT code). The gap with vibrations is from one snapshot, so its difference from the gap at rest is noisy. A gap is at Γ. It passes over one filled level for every 20 anions, and up to as many empty ones that are spread over fewer than ten atoms. The optical permittivity is from r²SCAN in VASP.", "check_against_measurements": {"summary": "Barriers for holes were compared with 18 photoemission values from three groups, mostly of simple oxides on GaN. A change of insulator within one group's values was 0.63 eV off, against 1.03 eV for predicting no change, but among the metal oxides alone it was hardly better than predicting no change. Barriers for electrons failed the same check (1.6 eV off, no better than no change), and oxynitrides, the interface's own dipole and the other properties are unchecked.", "properties": {"barrier for holes": {"bar": "missed, with an error in a change of 0.63 eV, where 0.5 was allowed and predicting no change gives 1.03", "least_change_taken_as_resolved": "0.65 eV"}}, "failed": {"barrier for electrons": "an error in a change of 1.63 eV, against a bar of 0.50 and 1.60 for predicting no change"}}, "known_limit": "Against 12 measured cases on GaN and SiC, ten of this method's conduction edges were within about 0.8 eV, as often high as low. MgO's was about 3 eV too low, and that of an oxide of Al and Ti 1.5 eV too high. So a change in the barrier for electrons between insulators was no better than predicting none.", "caveats": ["By our own rule, a cell is partly crystallised if its cations' strongest Bragg peak is over half a perfect crystal's. Glassy ones have 0.15 to 0.4 of it, and some lie between.", "The hybrid's gaps of these glasses can miss those of real films by about 2 eV either way. Silica's is 9.9 eV against a measured 8.9 (Afanas'ev and Stesmans, 2000), and MgO's barriers on GaN are 2.3 eV for holes and 0.1 for electrons, against a measured 1.2 and 2.8 (Supardan and colleagues, 2019)."], "quench_ps": 13.8, "partly_crystallised": false, "density_g_cm3": 5.207, "optical_permittivity_zz": 4.752, "gap_ev": {"r2scan": 2.325, "hse06": 3.038, "dielectric_dependent_pbe0": 3.478, "dielectric_dependent_pbe0_with_vibrations": 3.554}, "cations": {"La": {"anions_around": 5.769, "median_bond_angstrom": 2.481}, "Y": {"anions_around": 5.5, "median_bond_angstrom": 2.3}}, "largest_force_left_ev_angstrom": 0.11, "structure_from_learned_potential": {"lattice_angstrom": [[11.972, 0.0, 0.0], [0.0, 11.972, 0.0], [0.0, 0.0, 11.972]], "sites_fractional": [["Y", 0.2101, 0.7784, 0.8104], ["Y", 0.2484, 0.3805, 0.1724], ["O", 0.991, 0.2949, 0.549], ["La", 0.8548, 0.9988, 0.5238], ["La", 0.5374, 0.331, 0.296], ["O", 0.4835, 0.9812, 0.0934], ["Y", 0.759, 0.1519, 0.2769], ["La", 0.0427, 0.2338, 0.0134], ["O", 0.3067, 0.6289, 0.8508], ["O", 0.658, 0.4113, 0.1583], ["Y", 0.2601, 0.5358, 0.4352], ["N", 0.5488, 0.6836, 0.0609], ["Y", 0.8794, 0.7803, 0.7885], ["La", 0.2909, 0.273, 0.8296], ["N", 0.7865, 0.3802, 0.6939], ["O", 0.7015, 0.7743, 0.8669], ["O", 0.7653, 0.5197, 0.951], ["Y", 0.0337, 0.3133, 0.3524], ["O", 0.4032, 0.8508, 0.8871], ["N", 0.7117, 0.0908, 0.619], ["La", 0.485, 0.6402, 0.2581], ["Y", 0.3133, 0.9711, 0.0137], ["Y", 0.6558, 0.9328, 0.7215], ["N", 0.8674, 0.2108, 0.888], ["O", 0.2853, 0.6698, 0.3271], ["N", 0.7433, 0.881, 0.1166], ["N", 0.6374, 0.5657, 0.3694], ["O", 0.2179, 0.3252, 0.9979], ["Y", 0.7652, 0.3232, 0.0232], ["O", 0.242, 0.0127, 0.1823], ["Y", 0.016, 0.6212, 0.3482], ["N", 0.4532, 0.8328, 0.3085], ["La", 0.6934, 0.2218, 0.7744], ["O", 0.2555, 0.9197, 0.4228], ["La", 0.1059, 0.8389, 0.5419], ["Y", 0.8039, 0.3652, 0.5139], ["Y", 0.9497, 0.5255, 0.9584], ["Y", 0.358, 0.6707, 0.0147], ["O", 0.8585, 0.6529, 0.212], ["Y", 0.0383, 0.0365, 0.7972], ["O", 0.9901, 0.0485, 0.0758], ["N", 0.056, 0.7456, 0.7214], ["Y", 0.0627, 0.0508, 0.2468], ["Y", 0.7773, 0.4994, 0.2721], ["La", 0.5392, 0.4741, 0.9991], ["Y", 0.3666, 0.9952, 0.7368], ["O", 0.9335, 0.3903, 0.0728], ["O", 0.7206, 0.1612, 0.1035], ["O", 0.1123, 0.6263, 0.5052], ["O", 0.85, 0.6291, 0.6831], ["O", 0.3693, 0.5139, 0.1122], ["N", 0.1312, 0.4603, 0.3133], ["N", 0.0372, 0.0158, 0.6136], ["N", 0.0551, 0.8535, 0.2329], ["O", 0.3805, 0.6042, 0.5695], ["O", 0.7199, 0.8722, 0.3867], ["Y", 0.4536, 0.6526, 0.7304], ["La", 0.0403, 0.8529, 0.0385], ["O", 0.799, 0.8577, 0.6397], ["O", 0.025, 0.4685, 0.8059], ["Y", 0.5935, 0.9325, 0.2555], ["O", 0.325, 0.1521, 0.6451], ["N", 0.5964, 0.2986, 0.9343], ["N", 0.1189, 0.208, 0.7801], ["Y", 0.8062, 0.0294, 0.9935], ["Y", 0.5702, 0.8618, 0.9746], ["Y", 0.0178, 0.5811, 0.6554], ["O", 0.1581, 0.1601, 0.396], ["O", 0.2395, 0.7971, 0.0648], ["Y", 0.7102, 0.5395, 0.7608], ["O", 0.374, 0.1103, 0.902], ["O", 0.3731, 0.2572, 0.2252], ["O", 0.9166, 0.9332, 0.883], ["O", 0.6112, 0.3293, 0.4932], ["N", 0.5777, 0.1173, 0.3324], ["O", 0.0931, 0.2364, 0.1976], ["O", 0.832, 0.3103, 0.3292], ["La", 0.3343, 0.0954, 0.3222], ["Y", 0.9595, 0.3107, 0.7442], ["O", 0.8934, 0.0399, 0.3244], ["N", 0.6402, 0.0291, 0.8883], ["Y", 0.5416, 0.1374, 0.0028], ["N", 0.5004, 0.952, 0.6213], ["Y", 0.5375, 0.5045, 0.5141], ["O", 0.9285, 0.704, 0.9679], ["Y", 0.1435, 0.1635, 0.5803], ["La", 0.7558, 0.7021, 0.5059], ["Y", 0.245, 0.8293, 0.2578], ["La", 0.4116, 0.817, 0.499], ["N", 0.6115, 0.6359, 0.626], ["O", 0.8848, 0.5191, 0.4326], ["O", 0.172, 0.9456, 0.8883], ["O", 0.5277, 0.5155, 0.8142], ["La", 0.5481, 0.1301, 0.5304], ["O", 0.9378, 0.7741, 0.4367], ["O", 0.4154, 0.4579, 0.3725], ["Y", 0.8626, 0.8454, 0.2722], ["Y", 0.7515, 0.702, 0.0462], ["O", 0.2821, 0.8451, 0.662]]}, "structure_after_r2scan": {"lattice_angstrom": [[11.97, 0.029, 0.108], [0.029, 12.11, -0.208], [0.108, -0.208, 11.743]], "sites_fractional": [["Y", 0.2345, 0.7798, 0.8379], ["Y", 0.3054, 0.3937, 0.1764], ["O", 0.9865, 0.249, 0.549], ["La", 0.8929, 0.0534, 0.5341], ["La", 0.5815, 0.3283, 0.2886], ["O", 0.4711, 0.9879, 0.0861], ["Y", 0.7218, 0.0777, 0.2636], ["La", 0.0289, 0.2675, 0.0542], ["O", 0.3564, 0.6435, 0.8745], ["O", 0.6567, 0.4563, 0.1715], ["Y", 0.2796, 0.5423, 0.4489], ["N", 0.5616, 0.7304, 0.0483], ["Y", 0.9014, 0.8009, 0.7534], ["La", 0.2873, 0.281, 0.8422], ["N", 0.7968, 0.3851, 0.6884], ["O", 0.7046, 0.8007, 0.8329], ["O", 0.7536, 0.5327, 0.9459], ["Y", 0.0734, 0.3234, 0.3832], ["O", 0.3906, 0.8816, 0.8861], ["N", 0.7348, 0.1144, 0.6258], ["La", 0.5331, 0.6136, 0.2843], ["Y", 0.298, 0.9863, 0.0203], ["Y", 0.6909, 0.9612, 0.7177], ["N", 0.8644, 0.2343, 0.9146], ["O", 0.1846, 0.7023, 0.4083], ["N", 0.7467, 0.9113, 0.1167], ["N", 0.6856, 0.4918, 0.4206], ["O", 0.2153, 0.3288, 0.0282], ["Y", 0.7451, 0.3444, 0.0286], ["O", 0.2217, 0.0122, 0.194], ["Y", 0.0445, 0.5862, 0.3721], ["N", 0.4067, 0.7652, 0.2532], ["La", 0.6636, 0.2555, 0.7587], ["O", 0.2776, 0.9321, 0.4196], ["La", 0.1536, 0.8453, 0.5641], ["Y", 0.796, 0.3521, 0.4981], ["Y", 0.9314, 0.5534, 0.9943], ["Y", 0.3766, 0.6998, 0.0648], ["O", 0.854, 0.6607, 0.1426], ["Y", 0.0453, 0.0545, 0.8203], ["O", 0.9947, 0.0564, 0.0588], ["N", 0.0884, 0.7408, 0.7232], ["Y", 0.0368, 0.0431, 0.2405], ["Y", 0.8105, 0.5198, 0.2648], ["La", 0.5359, 0.5153, 0.9543], ["Y", 0.3856, 0.0036, 0.7422], ["O", 0.901, 0.4192, 0.1099], ["O", 0.6888, 0.1913, 0.1214], ["O", 0.1075, 0.512, 0.5265], ["O", 0.8672, 0.6387, 0.659], ["O", 0.4076, 0.5292, 0.1148], ["N", 0.177, 0.4598, 0.2999], ["N", 0.0686, 0.0135, 0.632], ["N", 0.0356, 0.8509, 0.2238], ["O", 0.3558, 0.5216, 0.6149], ["O", 0.6642, 0.7675, 0.327], ["Y", 0.4347, 0.6599, 0.6977], ["La", 0.0284, 0.855, 0.0303], ["O", 0.8177, 0.8707, 0.5996], ["O", 0.9988, 0.4746, 0.836], ["Y", 0.5615, 0.8727, 0.2055], ["O", 0.3345, 0.1569, 0.6664], ["N", 0.5736, 0.3286, 0.9382], ["N", 0.1185, 0.2231, 0.7877], ["Y", 0.798, 0.0616, 0.9796], ["Y", 0.5604, 0.8891, 0.9385], ["Y", 0.0369, 0.5723, 0.6852], ["O", 0.2091, 0.1972, 0.4147], ["O", 0.223, 0.7993, 0.0513], ["Y", 0.7529, 0.5436, 0.7598], ["O", 0.363, 0.1237, 0.9164], ["O", 0.4224, 0.2447, 0.1952], ["O", 0.8896, 0.9633, 0.8462], ["O", 0.5834, 0.3106, 0.5765], ["N", 0.5525, 0.0241, 0.339], ["O", 0.021, 0.2215, 0.2403], ["O", 0.7176, 0.2227, 0.3807], ["La", 0.3466, 0.0977, 0.3127], ["Y", 0.9503, 0.3111, 0.7609], ["O", 0.873, 0.003, 0.3354], ["N", 0.6314, 0.0576, 0.887], ["Y", 0.5225, 0.1636, 0.018], ["N", 0.5281, 0.9656, 0.6301], ["Y", 0.5314, 0.4746, 0.5432], ["O", 0.9208, 0.7195, 0.9242], ["Y", 0.1628, 0.1663, 0.5964], ["La", 0.7291, 0.6982, 0.5055], ["Y", 0.223, 0.8266, 0.2702], ["La", 0.4555, 0.8505, 0.4741], ["N", 0.5197, 0.6749, 0.5197], ["O", 0.9245, 0.4349, 0.3781], ["O", 0.1659, 0.9473, 0.8917], ["O", 0.573, 0.5459, 0.74], ["La", 0.5675, 0.1264, 0.5205], ["O", 0.8798, 0.6706, 0.3758], ["O", 0.4353, 0.4567, 0.3704], ["Y", 0.8523, 0.8173, 0.2657], ["Y", 0.7464, 0.7399, 0.0125], ["O", 0.3207, 0.8256, 0.6678]]}, "run_times": ["r²SCAN and HSE06 on the channel's crystal in our DFT code (4 atoms): 11 s on 16 vCPUs (Intel Xeon).", "melt, quench and vibrations of the glass with PET-MAD, 6 runs (99 atoms): 1,028 to 2,848 s each on 4 vCPUs (AMD EPYC, Intel Xeon).", "r²SCAN relaxation of the glass in our DFT code, 6 runs (99 atoms): 327 to 787 s each on 16 vCPUs (AMD EPYC, Intel Xeon).", "levels of the glass in our DFT code, once with HSE06 and twice with dielectric-dependent PBE0, 6 runs (99 atoms): 274 to 554 s each on 16 vCPUs (AMD EPYC, Intel Xeon).", "melt and quench of the insulator on the channel with PET-MAD, 10 runs (275 atoms): 1,090 to 7,419 s each on 16 vCPUs (AMD EPYC).", "r²SCAN relaxation of the stack in our DFT code, 10 runs (365 atoms): 474 to 1,886 s each on 16 vCPUs (AMD EPYC, Intel Xeon)."]}